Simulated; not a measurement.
{"formula": "ZrNbNiP", "space_group": "P2_1/m", "property": "plasma frequency and Fermi velocity", "method": {"name": "r²SCAN", "program": "The DFT code and BoltzTraP2 26.3.1", "known_error": "In our tests on 28 metals, its plasma frequencies missed the measured ones by 13% in the median and were mostly too high, most of all in the magnets Fe and FeSn, at 1.7 and 2.6 times the measured."}, "notes": ["BoltzTraP2 interpolated the bands from 445 irreducible k-points. The sums over the Fermi surface are at 300 K, without spin–orbit coupling. The plasma frequency is Drude's, unscreened. All electrons are taken to have one mean free path λ, which isn't calculated. Correlations that make electrons heavier are left out."], "structure": {"cell": {"a": 5.073, "b": 3.582, "c": 7.282, "beta": 110.26}, "sites": [["Zr", "2e", 0.2074, 0.25, 0.4264], ["Nb", "2e", 0.1959, 0.25, 0.9314], ["Ni", "2e", 0.6416, 0.25, 0.2755], ["P", "2e", 0.6428, 0.25, 0.7965]], "relaxed_in": "r²SCAN", "starting_structure": "a calculated one from the Open Quantum Materials Database"}, "values": {"plasma_frequency_eV": 3.02, "rms_fermi_velocity_1e5_m_per_s": 2.83, "resistivity_times_mean_free_path_1e-16_ohm_m2": 17.0, "lowest_plasma_frequency_eV": 1.99, "highest_plasma_frequency_eV": 4.11, "resistivity_times_mean_free_path_along_best_axis_1e-16_ohm_m2": 9.46, "resistivity_times_mean_free_path_along_worst_axis_1e-16_ohm_m2": 35.8}, "ground_state": {"method": "r²SCAN", "program": "dft", "energy_above_hull_meV_per_atom": 58, "magnetic_order": "none"}, "notes_on_the_results": {"notes": ["The plasma frequency is 4.11 eV along b, 2.55 at 3° from a and 1.99 at 3° from the normal to the ab plane, with a root mean square of 3.02. On their own k-mesh, these sums have 0.68 states per eV and atom at the Fermi level.", "The resistivity times λ is 9.46 × 10⁻¹⁶ Ω m² along b, 23.4 at 8° from a and 35.8 at 8° from the normal to the ab plane, with a harmonic mean of 17.0."]}, "run_times": {"this_property": ["r²SCAN single point with band energies, 3 runs (8 atoms, 336 k-points): from 7 s (bands at 180 k-points) to 19 s (bands at 445 k-points) on 16 vCPUs, summing to 35 s.", "BoltzTraP2, band interpolation and Boltzmann transport, 2 runs (8 atoms, 5 bands): 4 s (180 irreducible k-points) and 4 s (445 irreducible k-points) on 4 vCPUs (AMD EPYC).", "Together these used 9.9 vCPU-minutes."]}}